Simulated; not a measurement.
{"formula": "Ce6RuBr10", "space_group": "P-1", "property": "altermagnetism and spin splitting", "method": {"name": "r²SCAN+U (U = 1 eV on Ce)", "program": "dft", "known_error": "Its classing of a given order agreed with a second analysis for all 137 antiferromagnets in our tests, so it is as sure as the calculated order and structure."}, "notes": ["These values belong to the calculated collinear order, which may well not be the real one, and another order would have others.", "The remaining notes are on the crystal's structure and ground state.", "r²SCAN+U can choose the wrong magnetic order, or give one to a crystal that really has none."], "caution": "The crystal's structure or ground state is in some doubt; see the notes after the results.", "values": {"is_altermagnet": false, "largest_spin_moment_within_a_sphere_μB": 1.12}, "structure": {"cell": {"a": 7.762, "b": 9.489, "c": 9.501, "alpha": 109.51, "beta": 106.89, "gamma": 97.38}, "sites": [["Ce", "2i", 0.0257, 0.903, 0.7016], ["Ce", "2i", 0.1264, 0.759, 0.0481], ["Ce", "2i", 0.3827, 0.2011, 0.1534], ["Ru", "1a", 0, 0, 0], ["Br", "2i", 0.0904, 0.8293, 0.3715], ["Br", "2i", 0.1919, 0.6388, 0.7341], ["Br", "2i", 0.2555, 0.4618, 0.0832], ["Br", "2i", 0.3649, 0.283, 0.4713], ["Br", "2i", 0.4501, 0.0782, 0.8254]], "relaxed_in": "r²SCAN+U (U = 1 eV on Ce)", "starting_structure": "a guess, made by putting other elements into another crystal's structure, and relaxing or resizing it with learned potentials"}, "ground_state": {"method": "r²SCAN+U", "program": "dft", "energy_above_hull_meV_per_atom": 0, "magnetic_order": "antiferromagnetic", "kind_of_order_is_decided_in_this_method": false}, "notes_on_the_results": {"notes": ["In the calculated order, spins are parallel out to 4.13 Å, and opposed in all of the Ce1–Ce1 pairs at 4.72 Å and in none of the Ce2–Ce2 pairs at 4.73 Å. An element's sites are numbered as they come in the structure. The real crystal's pattern can be another.", "It isn't an altermagnet, since a translation takes one spin's atoms to the other's, which makes the two spins' bands the same at every k-point. None of the orders that were searched is one.", "The remaining notes are on the crystal's structure and ground state.", "One compound that might be among its lowest competing phases, Ce₃RuBr₃ (structure by analogy, space group P2_1/m, with 14 atoms in its primitive cell), went uncalculated, so the energy above the hull may be too low.", "The magnetic order is undecided, since the lowest states are too close to rank with confidence.", "The gap depends on the order: in r²SCAN+U and on the same k-points, another state, with a net moment of 8.0 μB per formula unit, has a gap that is 0.08 eV narrower.", "The crystal has moments on Ru, which has no U, and in our tests on such compounds the gap in r²SCAN+U was typically a third of HSE06's.", "The ground state leaves out spin–orbit coupling, which is strong on Ru, and can change or remove the moments, and with them the order and any gap."]}}